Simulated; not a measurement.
{"formula": "Eu2H2BrCl", "space_group": "P4mm", "property": "electric field gradients and quadrupole couplings", "method": {"name": "r²SCAN", "program": "dft", "known_error": "In our tests on 74 crystals, none a known magnet or with a U, 83 quadrupole couplings lay typically 10% from the measured ones, but small ones can be far off, and in four salts with nearly degenerate d orbitals Fe's Mössbauer splittings were mostly 1.6 to 3 times too large."}, "notes": ["The gradients are for atoms at rest. Vzz is the tensor's principal value of largest size. A coupling is the size of eQVzz/h, for the isotope's tabulated quadrupole moment Q (Stone, IAEA, INDC(NDS)-0833, 2021). A site's number counts its element's sites in the structure's order.", "Spin–orbit coupling is left out, which can move the gradients at and beside Eu. In our tests it moved some heavy elements' by next to nothing, and Bi's in Bi₂Se₃ by over half.", "We haven't compared a gradient at Eu with measurement, so the known error doesn't cover it.", "The gradients are those of the magnetic state, whose order, uneven filling of the orbitals or slight distortion can give a site a gradient or an asymmetry that the structure's symmetry forbids. Where it makes a site's atoms differ, the largest is given. An NQR line leaves out the hyperfine field of that order, which would split it.", "Our tests had no ²H.", "The remaining notes are on the crystal's structure and ground state.", "r²SCAN can make the volume of a compound of divalent Eu 5% too small.", "r²SCAN puts europium's filled 4f states too high, so the real gap may be much wider than r²SCAN's.", "r²SCAN can choose the wrong magnetic order, or give one to a crystal that really has none."], "caution": "Some of these results are doubtful; see the notes after them.", "values": {"sites": {"Eu1": {"Vzz_1e21_V_per_m2": 2.43, "asymmetry": 0.0, "isotope": "151Eu", "quadrupole_coupling_size_MHz": 53.0, "highest_NQR_line_MHz": 15.9}, "Eu2": {"Vzz_1e21_V_per_m2": 5.74, "asymmetry": 0.0, "isotope": "151Eu", "quadrupole_coupling_size_MHz": 125, "highest_NQR_line_MHz": 37.6}, "H": {"Vzz_1e21_V_per_m2": -0.027, "asymmetry": 0.96, "isotope": "2H", "quadrupole_coupling_size_MHz": 0.0019, "highest_NQR_line_MHz": 0.0019}, "Br": {"Vzz_1e21_V_per_m2": -0.58, "asymmetry": 0.0, "isotope": "79Br", "quadrupole_coupling_size_MHz": 4.33, "highest_NQR_line_MHz": 2.16}, "Cl": {"Vzz_1e21_V_per_m2": -1.78, "asymmetry": 0.0, "Vzz_axis": "along c", "isotope": "35Cl", "quadrupole_coupling_size_MHz": 3.51, "highest_NQR_line_MHz": 1.75}}}, "structure": {"cell": {"a": 4.062, "c": 7.192}, "sites": [["Eu", "1a", 0, 0, 0], ["Eu", "1b", 0.5, 0.5, 0.3803], ["H", "2c", 0.5, 0, 0.1949], ["Br", "1a", 0, 0, 0.5525], ["Cl", "1b", 0.5, 0.5, 0.8607]], "relaxed_in": "r²SCAN", "starting_structure": "a calculated one from the Open Quantum Materials Database"}, "ground_state": {"method": "r²SCAN", "program": "dft", "energy_above_hull_meV_per_atom": 6, "magnetic_order": "ferromagnetic"}, "notes_on_the_results": {"notes": ["By Löwdin's projections, Cl's p orbital along the axis of Vzz holds 1.83 electrons, and the two across it 1.80 each on average. These counts move charge from anions to cations, so they compare only between sites with like neighbours, and to about 0.03 electron. In our tests an imbalance of under 0.2 electron followed the gradient poorly.", "Where the asymmetry is near 1, Vzz's sign and axis say little."]}, "run_times": {"this_property": ["r²SCAN single point with electric field gradients (6 atoms, 864 k-points, spin-polarised): 2.5 min on 4 vCPUs (Intel Xeon).", "r²SCAN single point (6 atoms, 864 k-points, spin-polarised): 2.8 min on 4 vCPUs (Intel Xeon).", "Together these used 21 vCPU-minutes."]}}